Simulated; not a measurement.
{"material": "amorphous Si₇₆Al₁₆Sr₈ oxide", "family": "silicate glasses and oxynitrides", "design": {"base": "Si", "second": "Sr", "second_percent": 8, "third": "Al", "third_percent": 16, "fourth": null, "fourth_percent": 0, "nitrogen": 0}, "nominal_atomic_percent": {"Al": 5.63, "O": 64.79, "Si": 26.76, "Sr": 2.82}, "method": "One cell of this glass, which learned potentials quenched from the melt and DFT then relaxed. One cell's values scatter about the glass's. Springs kept the hot anions from pairing. So fast a quench leaves more disorder than a real glass has, and the composition may really crystallise or unmix. VASP then calculated the cells in r²SCAN+rVV10 at one k-point, without spin. A cell counts as relaxed if no force is over 0.15 eV/Å. A learned potential proposes how the ions follow a strain or a field, and directions in which it slides are pinned. That can leave one cell's modulus a fifth too high. The moduli are Voigt's averages, an upper bound. Neighbours are counted within 1.32 times the cation's usual distance to its three nearest anions, and their means are over the cations. The mean bond length averages each kind of bond's median. The formation energy is from the elements' crystals and molecules, whose runs had their own cutoff and k-meshes, with no correction. The electrons' responses are plain r²SCAN's. The spectrum is of independent electrons on a finer mesh, with the empty bands raised by HSE06's shift. Tauc's line is fitted where α is 30,000 to 200,000 per cm, and no gap is given where it ends well below the cells' lowest transitions. The index is at 633 nm, from ε∞ in a finite field, with that spectrum's dispersion.", "check_against_measurements": {"summary": "Against measurements on dense films and bulk glasses of oxides and oxynitrides, this method's mean error, and its root-mean-square error in a change, were: density 1% low and 5% (45 cases); Young's modulus 18% low and 21% (29 cases); index 1% high and 3% (34 cases); dielectric constant κ 3% low and 37% (76 cases); Tauc gap 13% low and 23% (31 cases, and 1 with no value). Over amorphous materials of all sorts, they were 1% high and 2% for 50 bond lengths, and 1% high and 13% for 53 coordination numbers. No formation energy or thermal conductivity was compared.", "properties": {"density": {"bar": "met", "least_change_taken_as_resolved": "12%"}, "Young's modulus": {"bar": "missed, with an error in a change of 21% (23% among films), against a bar of 11% and 64% for predicting no change", "least_change_taken_as_resolved": "26%"}, "refractive index": {"bar": "missed, with an error in a change of 4.1% among films, against a bar of 3.5% and 19% for predicting no change", "least_change_taken_as_resolved": "7%"}, "dielectric constant κ": {"bar": "missed, with an error in a change of 37% (45% among films), against a bar of 15% and 90% for predicting no change", "least_change_taken_as_resolved": "57%"}, "Tauc gap": {"bar": "missed, with an error in a change of 23%, against a bar of 9% and 39% for predicting no change", "least_change_taken_as_resolved": "26%"}, "mean bond length": {"bar": "missed, with an error in a change of 2.7% among films, against a bar of 2% and 22% for predicting no change", "least_change_taken_as_resolved": "4%"}, "mean coordination number": {"bar": "missed, with an error in a change of 13% (15% among films), against a bar of 10% and 69% for predicting no change", "least_change_taken_as_resolved": "17%"}}}, "atoms_in_the_cell": {"Al": 6, "O": 66, "Si": 27, "Sr": 3}, "density_g_per_cm3": 2.458, "youngs_modulus_gpa": 68.381, "mean_coordination": 4.167, "mean_bond_length_angstrom": 1.772, "formation_energy_ev_per_atom": -3.026, "static_dielectric_constant": 4.671, "refractive_index": 1.499, "tauc_gap_ev": 6.937, "bulk_modulus_gpa": 43.496, "shear_modulus_gpa": 27.618, "electronic_dielectric_constant": 2.221, "hse06_gap_between_levels_at_gamma_ev": 5.577, "failures": [], "structure_from_the_learned_potential": {"cubic_cell_side_angstrom": 11.491, "positions_angstrom": {"Al": [[3.683, 4.508, 5.706], [5.993, 7.834, 1.522], [5.799, 4.978, 3.214], [10.8, 7.132, 2.805], [8.666, 2.059, 4.909], [4.766, 7.786, 3.969]], "O": [[4.65, 2.996, 5.897], [2.338, 5.483, 2.266], [9.831, 9.018, 11.155], [0.152, 9.91, 9.297], [3.136, 7.212, 4.14], [1.724, 4.397, 9.021], [4.32, 1.727, 11.301], [9.483, 2.294, 3.415], [7.939, 10.847, 11.129], [8.369, 3.743, 10.524], [8.671, 4.576, 8.043], [0.848, 9.559, 0.199], [6.263, 4.648, 7.295], [0.33, 2.152, 8.159], [9.33, 6.234, 2.716], [4.186, 3.564, 9.351], [9.67, 4.03, 1.456], [7.688, 5.675, 0.676], [9.478, 10.236, 5.502], [2.172, 2.819, 1.852], [3.488, 5.154, 7.259], [3.517, 11.281, 9.729], [9.22, 9.08, 7.867], [5.058, 9.8, 7.953], [5.086, 7.288, 0.187], [10.053, 8.695, 2.954], [5.817, 6.742, 2.931], [4.123, 10.672, 0.724], [7.565, 8.52, 9.866], [2.328, 4.757, 4.718], [7.659, 9.593, 3.696], [4.418, 11.131, 5.83], [5.384, 5.08, 4.954], [2.011, 0.622, 0.412], [1.067, 2.673, 10.802], [3.48, 4.26, 0.244], [2.395, 7.362, 0.005], [2.431, 9.746, 7.865], [9.572, 6.865, 9.382], [3.715, 6.111, 9.672], [3.846, 8.735, 9.917], [6.744, 5.579, 9.657], [10.776, 4.079, 9.575], [4.943, 8.974, 2.522], [7.692, 0.571, 4.664], [0.568, 6.683, 3.927], [1.122, 7.516, 8.574], [8.826, 1.67, 0.864], [10.329, 11.467, 7.651], [9.299, 2.095, 8.728], [7.368, 4.388, 2.861], [7.265, 3.062, 5.319], [5.968, 3.751, 11.393], [7.571, 7.01, 7.659], [9.893, 2.067, 6.15], [0.165, 9.387, 6.771], [2.387, 8.988, 2.105], [7.669, 8.689, 1.197], [10.505, 11.481, 11.139], [4.885, 8.627, 5.471], [3.427, 11.036, 3.314], [4.492, 3.928, 2.669], [9.147, 10.823, 1.876], [0.258, 7.294, 1.319], [6.938, 10.087, 6.193], [11.317, 1.898, 1.531]], "Si": [[7.17, 4.725, 10.95], [3.122, 4.141, 1.823], [2.032, 6.044, 3.791], [11.097, 10.013, 10.794], [3.482, 0.336, 11.256], [7.331, 5.488, 8.143], [10.35, 1.576, 7.589], [6.055, 3.859, 5.923], [3.301, 4.831, 8.787], [9.1, 0.157, 0.478], [5.333, 9.938, 6.353], [3.678, 10.014, 2.145], [3.817, 7.339, 10.69], [8.535, 5.076, 1.995], [10.143, 10.028, 6.964], [1.468, 8.281, 0.968], [7.953, 10.523, 5.028], [9.833, 2.48, 1.892], [8.564, 7.838, 8.687], [1.241, 2.008, 0.784], [0.971, 9.011, 8.198], [0.659, 3.22, 9.34], [9.249, 3.629, 9.203], [8.214, 9.241, 11.117], [3.737, 9.915, 8.859], [4.5, 3.297, 10.914], [8.732, 9.404, 2.501]], "Sr": [[5.051, 1.201, 4.227], [2.402, 9.672, 5.198], [0.108, 6.325, 10.293]]}}, "structure_relaxed_by_dft": {"cubic_cell_side_angstrom": 11.479, "positions_angstrom": {"Al": [[3.666, 4.5, 5.688], [5.993, 7.811, 1.521], [5.786, 4.966, 3.195], [10.782, 7.142, 2.811], [8.654, 2.042, 4.888], [4.765, 7.775, 3.966]], "O": [[4.626, 2.987, 5.897], [2.303, 5.495, 2.265], [9.811, 9.003, 11.139], [0.15, 9.898, 9.283], [3.137, 7.206, 4.132], [1.713, 4.418, 9.014], [4.301, 1.758, 11.292], [9.445, 2.284, 3.384], [7.909, 10.823, 11.091], [8.326, 3.721, 10.513], [8.678, 4.549, 8.044], [0.849, 9.546, 0.193], [6.283, 4.623, 7.267], [0.337, 2.174, 8.122], [9.314, 6.238, 2.713], [4.174, 3.587, 9.33], [9.664, 4.039, 1.439], [7.691, 5.694, 0.656], [9.479, 10.157, 5.505], [2.139, 2.834, 1.842], [3.477, 5.171, 7.232], [3.513, 11.295, 9.72], [9.218, 9.087, 7.902], [5.065, 9.771, 7.976], [5.099, 7.266, 0.181], [10.039, 8.709, 2.923], [5.817, 6.731, 2.93], [4.157, 10.689, 0.727], [7.541, 8.482, 9.851], [2.309, 4.75, 4.709], [7.636, 9.557, 3.701], [4.443, 11.122, 5.867], [5.369, 5.061, 4.936], [2.015, 0.603, 0.444], [1.108, 2.632, 10.762], [3.434, 4.286, 0.23], [2.404, 7.346, 0.031], [2.439, 9.735, 7.874], [9.556, 6.841, 9.384], [3.715, 6.135, 9.643], [3.832, 8.761, 9.96], [6.737, 5.581, 9.624], [10.761, 4.047, 9.613], [4.949, 8.953, 2.51], [7.714, 0.533, 4.676], [0.552, 6.698, 3.937], [1.157, 7.498, 8.639], [8.786, 1.676, 0.837], [10.371, 11.454, 7.6], [9.307, 2.065, 8.731], [7.354, 4.379, 2.827], [7.226, 3.019, 5.269], [5.93, 3.796, 11.398], [7.591, 6.994, 7.619], [9.867, 2.073, 6.136], [0.177, 9.323, 6.785], [2.396, 9.021, 2.1], [7.655, 8.677, 1.193], [10.476, 11.464, 11.125], [4.894, 8.622, 5.465], [3.493, 11.038, 3.33], [4.467, 3.948, 2.646], [9.076, 10.831, 1.87], [0.262, 7.298, 1.334], [6.951, 10.051, 6.221], [11.281, 1.894, 1.491]], "Si": [[7.148, 4.738, 10.93], [3.088, 4.156, 1.814], [2.013, 6.051, 3.798], [11.081, 9.998, 10.782], [3.484, 0.353, 11.252], [7.343, 5.473, 8.117], [10.35, 1.576, 7.568], [6.039, 3.838, 5.903], [3.288, 4.857, 8.763], [9.058, 0.158, 0.456], [5.346, 9.911, 6.377], [3.708, 10.02, 2.143], [3.815, 7.338, 10.687], [8.526, 5.083, 1.979], [10.157, 9.991, 6.968], [1.478, 8.281, 0.98], [7.957, 10.469, 5.042], [9.804, 2.481, 1.861], [8.556, 7.819, 8.676], [1.235, 1.996, 0.776], [0.99, 8.981, 8.213], [0.668, 3.221, 9.328], [9.239, 3.602, 9.215], [8.193, 9.215, 11.095], [3.739, 9.916, 8.873], [4.471, 3.327, 10.899], [8.7, 9.397, 2.489]], "Sr": [[5.118, 1.177, 4.26], [2.433, 9.751, 5.206], [0.097, 6.31, 10.33]]}}, "run_times": ["melt and quench on the learned potential PET-MAD-S 1.6 (with VASP's single points, to correct its pressure), 6 runs (97 to 102 atoms): 6,023 to 7,914 s each on 4 vCPUs (AMD EPYC).", "r²SCAN+rVV10 relaxation in VASP, 6 runs (97 to 102 atoms): 330 to 1,277 s each on 16 vCPUs (AMD EPYC).", "r²SCAN response to a field in VASP, 4 runs (100 to 102 atoms): 683 to 3,216 s each on 16 vCPUs (AMD EPYC, Intel Xeon).", "r²SCAN+rVV10 force constants in VASP, 4 runs (100 to 102 atoms): 609 to 1,008 s each on 16 vCPUs (AMD EPYC).", "r²SCAN+rVV10 elastic constants in VASP, 5 runs (100 to 102 atoms): 735 to 2,408 s each on 16 vCPUs (AMD EPYC, Intel Xeon).", "HSE06 levels in VASP, 4 runs (100 to 102 atoms): 169 to 214 s each on 16 vCPUs (AMD EPYC).", "r²SCAN optical spectrum in VASP, 4 runs (100 to 102 atoms): 402 to 1,119 s each on 16 vCPUs (AMD EPYC).", "r²SCAN response to a field in VASP (again, by damped steps, as the Born charges had missed their sum rule), 2 runs (102 atoms): 1,394 to 2,689 s each on 16 vCPUs (AMD EPYC, Intel Xeon).", "r²SCAN+rVV10 elastic constants in VASP, with no result: 1,082 s on 16 vCPUs (AMD EPYC)."]}